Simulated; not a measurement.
{"property": "adsorption energy", "adsorbate": "SiH4", "adsorbate_name": "silane", "adsorbate_formula": "H4Si", "surface": "bare monoclinic ZrO₂(001)", "series": ["Adsorption of the hydrides of Si, P, S and Cl on bare monoclinic ZrO₂(001), changing the element", "Adsorption of the chlorosilanes on bare monoclinic ZrO₂(001), changing the number of Cl", "Adsorption of SiH4 on monoclinic ZrO₂(001), changing how the surface is ended"], "definition": "The energy of the slab with one adsorbate, less those of the relaxed clean slab and the free adsorbate, so that a negative one means binding. It has no zero-point, thermal or spin–orbit term.", "method": "Plane-wave PAW DFT, with a dipole correction and Gaussian smearing of 0.01 eV, extrapolated to none. r²SCAN+rVV10 relaxed the slabs at a cutoff of 570 eV with the Γ point. rev-vdW-DF2, RPBE-D3, HSE06-D3 and ωB97M-V are self-consistent single points on those structures, at 510 eV (570 for ωB97M-V). D3 is the dftd3 library's, with zero damping for RPBE and Becke–Johnson damping for HSE06. The free adsorbate is in a box, at Γ. The DFT code's cutoffs are the middle of a smooth edge, and its single points have its search for lower electronic states. The slab's runs have no spin, and that with the adsorbate was tested for a magnetic state.", "slab": "The slab was cut from the bulk crystal, with 4 trilayers, of which the lowest is held. Its back is bare and relaxed. Its cell has 64 O and 32 Zr, and one adsorbate on one side, which is 0.93 per nm².", "search": "The learned potential PET-MAD with D3 proposed poses from 80 starts and 48 further moves, and a second search proposed other sites for a product. DFT took a few steps in 10 trials, and went on to relax 2. The search was for the whole molecule, and didn't look for its reactions, whose products may lie much lower. Starts were put in contact, so a barrier may lie between the gas and a structure here.", "known_errors": "Against 25 measured energies of small molecules on bare MgO, TiO₂ and ZnO, r²SCAN+rVV10 passed our check. It missed them by 0.12 eV on average (20% of their mean), always binding too strongly, and changes between like cases by 0.08 eV (23%). The other methods' errors in the energies were 9% in rev-vdW-DF2, 17% in RPBE-D3, 24% in HSE06-D3 and 19% in ωB97M-V. None of those adsorbates had Si, so this case counts as unchecked. In 76 adsorptions of molecules on silicon and, less often, its oxide and nitride, mostly weak ones, the mean differences from our values corrected to CCSD(T) were 8% (0.05 eV) for r²SCAN+rVV10, 10% for rev-vdW-DF2, 12% for ωB97M-V, 15% for RPBE-D3 and 17% for HSE06-D3. In 70 random cases, two searches that were at least as thorough as this one differed by over 0.05 eV in five (by up to 1.2 eV, or about 50%), and in a sixth only one of them found a minimum with the molecule whole. So a lower structure is missed in a few per cent or more. In 25 cases, 1.3 to 2 times the area moved the energy by 0.02 eV on average (1%), and 0.19 at most. In 27 cases on nine crystalline faces, a slab half as thick again moved it by 0.01 eV on average (1%) and 0.08 at most, but on rutile TiO₂(110) the thickness moved it by up to 0.3 eV (12%).", "notes": ["The energies here count from a higher, metastable form."], "adsorption_energy_eV": {"r²SCAN+rVV10": -1.55, "rev-vdW-DF2": -1.2, "RPBE-D3": -0.93, "HSE06-D3": -1.76, "ωB97M-V": -1.52}, "agreement": "The 5 functionals agree on the sign. They span 0.83 eV, or 54% of r²SCAN+rVV10's value.", "lower_product_from_another_start": {"about": "So in r²SCAN+rVV10 the whole adsorbate is at best metastable. The barrier to this wasn't calculated and may be high, and other products may lie lower.", "binding": "It is split into SiH3 (bonded to the surface's O and Zr) and H (bonded to the surface's Zr). Within the adsorbate 1 Si–H bond opened. Within the slab 1 Zr–O bond opened and 1 Zr–O bond formed.", "energy_from_the_same_zero_eV": {"r²SCAN+rVV10": -1.82, "rev-vdW-DF2": -1.51, "RPBE-D3": -1.19, "HSE06-D3": -2.05, "ωB97M-V": -1.95}}, "in_r²SCAN+rVV10": {"geometry": {"about": "A bond here is a distance within 0.4 Å of the sum of two covalent radii, or 0.3 Å with H.", "binding": "Its Si is bonded to 1 O and 1 Zr of the surface; 3 of its H are each bonded to 1 Zr of the surface. Within the slab 1 Zr–O bond opened and 1 Zr–O bond formed.", "bonds_to_the_surface": {"adsorbate Si (which had bonds to 4 H) to surface O (which had bonds to 2 Zr)": {"ang": [1.67], "bond_index_ICOBI": [0.71]}, "adsorbate H (which had bonds to 1 Si) to surface Zr (which had bonds to 5 O)": {"ang": [2.08, 2.11], "bond_index_ICOBI": [0.27, 0.26]}, "adsorbate Si (which had bonds to 4 H) to surface Zr (which had bonds to 5 O)": {"ang": [2.97], "bond_index_ICOBI": [0.17]}, "adsorbate H (which had bonds to 1 Si) to surface Zr (which had bonds to 6 O)": {"ang": [2.21], "bond_index_ICOBI": [0.17]}}, "height_of_its_lowest_Si_over_the_outermost_O_ang": 0.91, "its_most_changed_bonds_free_and_adsorbed_ang": {"Si–H": [[1.481, 1.634], [1.481, 1.6], [1.481, 1.575], [1.481, 1.473]]}, "largest_move_in_the_slab_but_for_H_ang": {"O": 1.72}, "shortest_distance_to_its_periodic_images_ang": 7.39}, "parts_of_the_energy_eV": {"straining_the_slab": 1.31, "straining_the_adsorbate": 2.17, "joining_the_two_in_those_shapes": -5.03}, "rVV10's_term_within_the_whole_eV": -0.28, "bader_charges_e": {"net_on_the_adsorbate's_atoms": 0.22, "at_its_closest_bonds_before_and_after": {"surface O (which had bonds to 2 Zr)": [-1.3, -1.52], "adsorbate Si (which had bonds to 4 H)": [2.77, 2.93], "surface Zr (which had bonds to 5 O)": [2.61, 2.49], "adsorbate H (which had bonds to 1 Si)": [-0.69, -0.68]}}, "dipole_of_the_free_adsorbate_debye": 0.0, "shift_of_the_vacuum_level_on_adsorption_eV": -0.03, "vibrations": {"about": "Harmonic and unscaled. The slab is fixed but for atoms bonded to the adsorbate (unless 6.5 or more times as heavy as their partner), so some modes are partly the slab's. The zero-point change is with all of it fixed. The adsorbed list has only modes with over 12% of their kinetic energy on the adsorbate, so it may lack the Si–O stretching against the surface, in which mostly the slab's lighter atom moves. Modes against the surface are rough, and those under 100 cm⁻¹ aren't listed.", "free_per_cm": [2243, 2243, 2242, 2233, 977, 977, 908, 907, 907], "adsorbed_per_cm": [2270, 1806, 1723, 1491, 1401, 1184, 1088, 976, 934, 797, 742, 578, 458, 388, 326, 285, 280, 258, 198, 185, 166], "change_of_zero_point_energy_on_adsorption_eV": 0.11}, "structure": {"about": "In Å, from the slab's nearest atom, with z along the outward normal.", "cell_ang": [[10.255, 0.0, 0.0], [0.0, 10.464, 0.0], [0.0, 0.0, 27.0]], "adsorbate": ["Si -1.46 -0.06 0.81", "H -1.46 -0.01 2.28", "H -3.03 -0.20 0.39", "H -1.50 -1.60 0.52", "H -1.77 1.47 0.47"], "nearest_atoms_of_the_slab": ["O 0.00 0.00 0.00", "Zr -3.42 1.43 -0.85", "Zr -0.11 -1.78 -1.19", "O -2.02 2.57 -1.70", "O -1.83 -2.77 -1.72", "O -4.10 -0.18 -1.98", "O 0.67 2.71 -0.03", "O 0.90 -3.08 -0.07", "O -4.46 -2.68 -0.04", "Zr -0.58 3.86 -1.07", "O -4.61 2.60 0.07", "Zr -5.64 -1.37 -1.12", "Zr -3.22 -3.96 -0.93", "O -1.31 -0.53 -2.79", "Zr 1.71 1.17 -0.87", "O -1.80 -5.27 -0.22"]}}, "orbital_levels_from_the_vacuum_eV": {"about": "A thin slab's edges differ from a thick crystal's, and may be those of either face. An empty level within 1.2 eV of the vacuum is left out.", "r²SCAN+rVV10": {"clean_slab_over_the_whole_zone": {"highest_filled": -7.34, "lowest_empty": -3.36}, "free_adsorbate": {"highest_filled": -8.83}, "with_the_adsorbate_on_the_mesh": {"highest_filled": -7.3, "lowest_empty": -3.32, "shares_of_those_on_the_adsorbate": [0.12, 0.0]}}, "HSE06": {"clean_slab_over_the_whole_zone": {"highest_filled": -8.05, "lowest_empty": -2.99}, "free_adsorbate": {"highest_filled": -9.45}, "with_the_adsorbate_on_the_mesh": {"highest_filled": -7.9, "lowest_empty": -2.95, "shares_of_those_on_the_adsorbate": [0.47, 0.0]}}}, "runs_below": "They are those on the slab with its adsorbate, and any that ran out of memory. The references' had like inputs, and are left out with their warnings. The first steps were stopped after six on purpose, which the DFT code can call a failure.", "run_times": ["search for poses with the learned potential PET-MAD-S 1.6.0 and D3 (101 atoms): 1,338 s on 16 vCPUs (AMD EPYC).", "r²SCAN+rVV10 first steps from several poses in the DFT code, 3 runs (101 atoms): 135 to 287 s each on 8 vCPUs (AMD EPYC).", "r²SCAN+rVV10 relaxation, 2 runs (101 atoms): 69 to 93 s each on 8 vCPUs (AMD EPYC).", "relaxations with a learned potential, and not DFT (101 atoms): 29 s on one shared H100.", "r²SCAN+rVV10 forces at displaced structures, for vibrations, in the DFT code (101 atoms): 1,375 s on 8 vCPUs (AMD EPYC).", "r²SCAN+rVV10 single point, 2 runs (101 atoms): 270 to 294 s each on 8 vCPUs (AMD EPYC).", "rev-vdW-DF2 and RPBE single points, 2 runs (101 atoms): 25 to 76 s each on 8 vCPUs (AMD EPYC, Intel Xeon).", "HSE06 single point, 2 runs (101 atoms): 21 to 24 s each on one H200.", "ωB97M-V single point, 2 runs (101 atoms): 21 to 28 s each on one H200."]}